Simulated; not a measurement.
{"formula": "Ti2AlN", "space_group": "P6_3/mmc", "property": "relaxed structure and ground state", "method": {"name": "r²SCAN0", "program": "dft", "in_general": "The crystal is relaxed with density functional theory in a plane-wave PAW code, using r²SCAN0, a hybrid of r²SCAN with a quarter of exact exchange, with spin. DFT starts from a learned potential's guess (PET-MAD or PET-OMat) where that lies near the starting structure, and from the starting structure too where the guess goes far. A few collinear magnetic orders are tried wherever a moment survives, and the relaxation keeps the starting symmetry unless such an order lowers it. All this is at 0 K, for perfectly ordered crystals, without zero-point energy, spin–orbit coupling, a Hubbard U or long-range dispersion forces. Here r²SCAN relaxes each crystal first and searches its magnetic orders. r²SCAN0 then relaxes it again on a coarser k-mesh, and its energy is corrected to the usual mesh by the change that r²SCAN shows between the two. In HSE06, where we tested it, that leaves an error of about 2 meV per atom in an insulator, and up to 20 in a metal. Where both functionals give a crystal no moments and a gap of over 0.15 eV, and r²SCAN shows that the coarser mesh displaces its structure, that is corrected in the same way."}, "notes": ["r²SCAN0 began from r²SCAN's result, and ran on a coarser k-mesh. Its energy is corrected to the usual mesh by the change that r²SCAN shows between the two, which in a metal leaves it uncertain by 5 to 20 meV per atom."], "structure": {"cell": {"a": 2.953, "c": 13.547}, "sites": [["Ti", "4f", "1/3", "2/3", 0.5859], ["Al", "2c", "1/3", "2/3", 0.25], ["N", "2a", 0, 0, 0]], "relaxed_in": "r²SCAN0", "starting_structure": "a calculated one from the Materials Project", "before_relaxation": {"space_group": "P6_3/mmc", "cell": {"a": 2.98, "c": 13.624}, "sites": [["Ti", "4f", "1/3", "2/3", 0.5858], ["Al", "2c", "1/3", "2/3", 0.25], ["N", "2a", 0, 0, 0]]}}, "values": {"volume_Å3_per_atom": 12.79, "density_g_per_cm3": 4.44, "formation_energy_eV_per_atom": -1.294, "band_gap_eV": 0.0, "magnetic_order": "none"}, "notes_on_the_results": {"notes": ["Relaxed Ti₂AlN: space group P6_3/mmc, 8 atoms in the primitive cell, 12.79 Å³ per atom, 4.44 g/cm³", "Neighbours: Ti has 3 N at 2.06 Å, 3 Al at 2.80 Å and 9 Ti (3 at 2.89 and 6 at 2.95 Å). Al has 6 Ti at 2.80 Å and 6 Al at 2.95 Å [anticuboctahedron]. N has 6 Ti at 2.06 Å [NTi₆ octahedron].", "Formation energy: −1.294 eV per atom, from ω-Ti (space group P6/mmm, ferrimagnetic in the lowest state that our search found in r²SCAN0, unlike the real metal; r²SCAN0 puts this form 99 meV per atom lower than hcp Ti), fcc Al (space group Fm-3m) and N₂ molecules.", "Magnetism: no moments. No lower state with moments came from a search in r²SCAN, or from a start with high spins in r²SCAN0.", "r²SCAN had relaxed the crystal to 13.06 Å³ per atom.", "Band gap (r²SCAN0): none, so it is a metal."]}, "run_times": {"this_calculation": ["r²SCAN single point, 7 runs (8 atoms): from 5 s (162 k-points) to 17 s (1,156 k-points) on 4 vCPUs (Intel Xeon), summing to 77 s.", "r²SCAN relaxation (8 atoms, 441 k-points, 6 steps): 20 s on 4 vCPUs (Intel Xeon).", "r²SCAN relaxation (8 atoms, 1,156 k-points, 4 steps): 8 s on 16 vCPUs (Intel Xeon).", "r²SCAN0 single point, 3 runs (8 atoms, 162 k-points): from 58 s to 2.0 min (spin-polarised) on 16 vCPUs, summing to 4.8 min.", "PBEsol+U single point, 2 runs (8 atoms, 50 k-points, spin-polarised): 6 to 7 s each on 4 vCPUs (Intel Xeon).", "PBEsol+U search for the lowest filling of the orbitals (8 atoms, 50 k-points, spin-polarised, light settings): 24 s on 4 vCPUs (Intel Xeon).", "r²SCAN0 single point, with its SCF unconverged, 2 runs (8 atoms, 162 k-points, spin-polarised): 25 to 40 s each on 16 vCPUs (AMD EPYC).", "r²SCAN0 relaxation (8 atoms, 162 k-points, 5 steps): 3.0 min on 16 vCPUs (AMD EPYC).", "Together these used 2.5 vCPU-hours."]}}